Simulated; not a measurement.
{"title": "HF splitting its H–F bond over AlF and N, with a second HF as the proton's relay, on AlN(0001), with three F for every four top Al atoms, at site 2", "sort": "a cation's further halogenation", "process": "chemical etching, by neutral molecules or atoms in a vacuum, with no ions, light or solvent", "equation": "*AlF + *N + HF(g) + HF(g) → *AlF–F + *N–H + HF(g)", "notation": "A star marks an atom that is bound to the rest of the solid, a dot a dangling bond, and (g) one molecule or atom in the gas. A cation is written with every halogen that touches it, shared ones included, and without its other anions, so that isn't its valence.", "surface": "AlN(0001), with three F for every four top Al atoms.", "molecules": ["HF, hydrogen fluoride"], "series": [{"series": "A molecule parts over two of the surface's atoms (the etchant: HF; the surface: AlN(0001), with three F for every four top Al atoms; the site: 2; the cation's halogens: F; the atoms to which its halves are drawn: Al and N)", "what_changes": "the proton's relay", "here": "HF"}, {"series": "A molecule parts over two of the surface's atoms (the etchant: HF; the proton's relay: HF; the cation's halogens: F; the atoms to which its halves are drawn: a cation and N)", "what_changes": "the surface and its site", "here": "AlN(0001), with three F for every four top Al atoms; site 2, Al and N"}], "method": {"slab": "The slab was cut from the bulk crystal, with 4 bilayers, and H on three in four of the back's N atoms, which fills its bands. The lowest 2 bilayers and those H are held. The top's arrangement is the lowest in DFT of several that annealing with the learned potential PET-MAD-S proposed. For this record DFT relaxed all but the 57 held atoms of the slab's 114 (Al₄₈N₄₈H₉F₉), in a periodic cell of 10.75 by 10.75 Å at 120° (1.00 nm²) that is 22.5 Å high. The cell's sides and the held atoms' places were set beforehand, with our DFT code, another plane-wave PAW code.", "dft": "Plane-wave PAW DFT in VASP 6.6.1, with a cutoff of 500 eV, the Γ point alone, Gaussian smearing of 0.01 eV and a dipole correction. Each gas is one molecule in a box, at the same cutoff. The PAW datasets are VASP's Al, F_GW_new, H_GW and N_GW_new, whose projectors are applied in real space on slabs. Structures were converged on r²SCAN+rVV10's own forces, to 0.03 eV/Å unless a doubt says otherwise, by our optimiser, in which a learned potential only chooses the next point. Each energy is then a single point from a fresh start, with its total moment held at a whole number. Where a closed shell on a slab had orbitals that polarise easily, or a narrow gap, a start with opposed moments was tried too, and a triplet if that won, if the gap was narrow or, in r²SCAN+rVV10, if one atom had filled and empty levels close together. A molecule with a small gap was tried at other total moments. Other methods began from r²SCAN+rVV10's moments, and on a slab kept an open shell's total. The lowest state is given, and that search can miss a lower one. The values in HSE06-D3(BJ), rev-vdW-DF2 and RPBE are such single points on r²SCAN+rVV10's structures, and not those methods' own minima or saddles. RPBE has no dispersion term, so can put a state that dispersion binds, as it does a large adsorbed molecule, far too high. Short launches in RPBE start each run, seed its spins, and print the charges of r²SCAN+rVV10's orbitals, which they then hold still. Their energies and forces, of which VASP can warn, aren't used. HSE06's exact exchange is on VASP's coarser grid (PRECFOCK = Fast), which by an estimate puts about 1% of such cases off by 0.02 to 0.05 eV, or over 10% of a small value.", "search": "Paths were searched with the potential PET-MAD (PET-MAD-S 1.6, learned from r²SCAN without spin), with D3(BJ) added. From 3 choices of reacting atoms it relaxed 240 poses with the bonds half made, tried to climb from 48 of them to saddles, and drove the bonds from 78 other starts, and found 0 paths. A path, or another reaction altogether, may exist. Beside those counts, a second search from 40 new starts, with another learned potential, offered DFT no further path. The lowest product was also sought by a second search, from new starts.", "zero_point_terms": "They are harmonic, from the vibrations of 12 atoms at and around the reacting bonds, with all the others held. DFT's are from central differences of 0.03 Å, which soften the turning of an X–H, so that a free H₂'s or HF's reads up to about 200i cm⁻¹. "}, "known_errors": ["This sort of step hasn't been checked against measurements. Where 17 saddles from the same search were set against experiments, mostly for small molecules on silicon and metals, r²SCAN+rVV10's energy from the gas was off by 0.38 eV on average (70% of their mean size), and too low in 16. These checks, and any counts of repeated searches, are from calculations in our DFT code, another code. The quickest 26 of 28 steps that were searched afresh in both codes had the same sort of outcome, though in one a search found only a part of the path. Their r²SCAN+rVV10 barriers and other energies differed by a mean 0.018 eV (under 2%), and by at most 0.05 eV but for two reaction energies (0.13 and 0.28 eV), whose searches probably found different products. The other 2 weren't compared.", "In a random 44 steps with a whole barrier, a harder search from another seed moved that by a mean 0.04 eV (3%), and lowered no highest saddle by over 0.05 eV, but in two it found only a barrier 0.3 or 0.5 eV (5 or 48%) higher. Of eight with a partial or stray path, it lowered one by 1.05 eV (75% of those barriers' mean). Of 11 with no barrier, it gave a saddle in one. ", "Energies are electronic ones, extrapolated to no smearing, with no zero-point, thermal or entropy terms and no spin–orbit coupling. They hold for this slab and coverage, and the slab's size wasn't varied for this case."], "doubts": ["Some of these results are doubtful; see the notes after them."], "reacting_bonds": {"mechanism_searched": "The molecule's F goes to Al. Its H goes to N. The proton goes by way of a second HF, which takes it and gives up one of its own.", "where_the_product's_search_began": "over two bonded atoms", "bonds_to_form": ["Al92–F115", "F117–H116", "N79–H118"], "bonds_to_break": ["F115–H116", "F117–H118"], "bonds_free_to_break_or_stay": ["Al92–N79"]}, "outcome": "No path for this step was found, so the barrier is unknown. The search ended thus: “The search with the potential found no path.” The product is the lowest that a separate search with the potential found, relaxed by DFT.", "values": [{"quantity": "barrier", "definition": "No path was found.", "eV": null}, {"quantity": "reaction energy", "definition": "The energy of the products apart less that of the reactants apart. It's negative where the step releases energy.", "eV": {"r²SCAN+rVV10": -1.56, "HSE06-D3(BJ)": -1.32, "rev-vdW-DF2": -1.23, "RPBE": -0.64}, "agreement": "The slab's 3 methods with dispersion agree on the sign, and span 0.33 eV, or 21% of r²SCAN+rVV10's value. RPBE, without dispersion, has the same sign as r²SCAN+rVV10.", "zero_point_term_to_add_eV": {"r²SCAN+rVV10": 0.13}}], "states": {"about": "All of these are r²SCAN+rVV10's, unless a key names another method. An atom's number is its place in the cell, and a bonded neighbour is any atom within about 1.3 times the sum of the covalent radii, which at a saddle can be a mere contact. Stiff vibrations are the harmonic ones above 1300 cm⁻¹, of the atoms around the reacting bonds alone. A slab's gap and edges are those of the whole thin slab at its k-points, surface states and underside included, so they aren't the material's own. Where a molecule has no bound empty level, its LUMO is a state of its box. The dipole is the whole cell's, and is positive where its positive end is on top. Bader's charges are from VASP's smooth valence density, in basins that critic2 found, and in tests lay up to 0.23 e from those of our DFT code (about 6% of Si's, and 10% of H's). ", "in_order": [{"state": "the surface before the step", "is": "a minimum", "lengths_Å": {"Al92–N79": 1.93}, "bonded_neighbours_Å": {"N79": "Al91 1.91, Al92 1.93, Al67 1.94, Al89 1.95", "Al92": "F110 1.67, N80 1.91, N79 1.93, N83 1.93"}, "bader_charges_e": {"N79": -2.37, "Al92": 2.43}, "gap_eV": {"r²SCAN+rVV10": 3.47, "HSE06-D3(BJ)": 3.95}, "band_edges_from_the_vacuum_eV": {"r²SCAN+rVV10": {"highest_filled": -8.38, "lowest_empty": -4.91}, "HSE06-D3(BJ)": {"highest_filled": -9.03, "lowest_empty": -5.08}}, "dipole_e_Å": -2.26}, {"state": "the first arriving gas", "is": "a molecule of HF", "lengths_Å": {"F115–H116": 0.92}, "stiff_vibrations_per_cm": [4055], "bonded_neighbours_Å": {"F115": "H116 0.92", "H116": "F115 0.92"}, "bader_charges_e": {"F115": -0.77, "H116": 0.77}, "homo_lumo_gap_eV": {"r²SCAN+rVV10": 9.72, "HSE06-D3(BJ)": 10.73}}, {"state": "the second arriving gas", "is": "a molecule of HF", "lengths_Å": {"F117–H118": 0.92}, "stiff_vibrations_per_cm": [4055], "bonded_neighbours_Å": {"F117": "H118 0.92", "H118": "F117 0.92"}, "bader_charges_e": {"F117": -0.77, "H118": 0.77}, "homo_lumo_gap_eV": {"r²SCAN+rVV10": 9.72, "HSE06-D3(BJ)": 10.73}}, {"state": "the surface after the step", "is": "a minimum", "lengths_Å": {"Al92–F115": 1.68, "N79–H118": 1.01, "Al92–N79": 3.12}, "stiff_vibrations_per_cm": [3534], "bonded_neighbours_Å": {"N79": "H118 1.01, Al91 1.91, Al89 1.93, Al67 1.94", "Al92": "F115 1.68, F110 1.79, N83 1.85, N80 1.89", "F115": "Al92 1.68", "H118": "N79 1.01"}, "bader_charges_e": {"N79": -2.01, "Al92": 2.45, "F115": -0.86, "H118": 0.4}, "gap_eV": {"r²SCAN+rVV10": 3.4, "HSE06-D3(BJ)": 3.89}, "band_edges_from_the_vacuum_eV": {"r²SCAN+rVV10": {"highest_filled": -7.91, "lowest_empty": -4.51}, "HSE06-D3(BJ)": {"highest_filled": -8.58, "lowest_empty": -4.69}}, "dipole_e_Å": -2.04, "other_bonds_since_the_reactants": "Al85–F114 and Al87–F110 formed"}, {"state": "the leaving gas", "is": "a molecule of HF", "lengths_Å": {"F117–H116": 0.92}, "stiff_vibrations_per_cm": [4048], "bonded_neighbours_Å": {"H116": "F117 0.92", "F117": "H116 0.92"}, "bader_charges_e": {"H116": 0.75, "F117": -0.75}, "homo_lumo_gap_eV": {"r²SCAN+rVV10": 9.71, "HSE06-D3(BJ)": 10.72}}]}, "structures": {"about": "Positions in Å of the reacting groups and the atoms that hold them, with the vacuum along +z. The minima and saddles are r²SCAN+rVV10's. The slab is periodic in its plane, so two bonded atoms may be printed a cell apart.", "the surface before the step": "Al67 3.57 6.20 12.63; N79 3.53 6.16 14.56; N80 3.58 9.31 14.54; N83 6.34 7.78 14.56; Al89 1.67 6.00 15.12; Al91 4.50 4.57 15.00; Al92 4.49 7.74 15.14; F110 4.59 7.57 16.80", "the surface after the step": "Al67 3.55 6.19 12.60; N79 3.35 5.95 14.52; N80 3.71 9.45 14.67; N83 6.45 7.79 14.58; Al89 1.52 6.00 15.11; Al91 4.46 4.49 15.03; Al92 5.00 8.39 15.57; F110 6.10 9.34 16.61; F115 4.37 7.28 16.66; H118 3.72 6.75 15.02"}, "notes_on_the_results": {"doubts": ["The slab is undoped, so the field of the crystal's spontaneous polarisation isn't screened by carriers. Its lowest empty level lies at its back, which narrows its gap and can take an adsorbate's electron. In the pattern that was calculated for this cell, two F in three lean into uneven bridges.", "By the surface after the step, Al85–F114 formed too. The equation doesn't show that, and the energies include it."]}, "run_times": ["search for the step's paths with the learned potential PET-MAD and D3(BJ), 2 runs (118 atoms): 7,504 to 19,839 s each on 16 vCPUs (AMD EPYC).", "starts for a second search with the learned potential PET-MAD and D3(BJ), 2 runs (118 atoms): 323 to 367 s each on 8 vCPUs (AMD EPYC).", "searches for saddles and their ends with a learned potential, and not DFT, 2 runs (118 atoms): 150 to 232 s each on one shared H100.", "search for the lowest product with the learned potential PET-MAD and D3(BJ), 2 runs (116 to 118 atoms): 373 to 450 s each on 16 vCPUs (AMD EPYC, Intel Xeon).", "r²SCAN+rVV10 relaxation in VASP, with the learned potential PET-MAD choosing the steps, 8 runs (114 to 116 atoms): 186 to 592 s each on 32 vCPUs (AMD EPYC, Intel Xeon).", "r²SCAN+rVV10 single point in VASP, after a rough start in RPBE, 8 runs (114 to 116 atoms): 175 to 352 s each on 32 vCPUs (AMD EPYC, Intel Xeon).", "r²SCAN+rVV10 relaxation of a molecule in VASP, with the learned potential PET-MAD choosing the steps, 2 runs (2 atoms): 69 to 112 s each on 8 vCPUs (AMD EPYC, Intel Xeon).", "r²SCAN+rVV10 single point of a molecule in VASP, after a rough start in RPBE, 2 runs (2 atoms): 82 to 94 s each on 8 vCPUs (AMD EPYC).", "first guesses at the step's saddles with the learned potential PET-MAD and D3(BJ) (116 atoms): 264 s on 16 vCPUs (Intel Xeon).", "relaxations with a learned potential, and not DFT (116 atoms): 41 s on one shared H100.", "checks of the proposed structures with the learned potential PET-MAD and D3(BJ) (116 atoms): 31 s on 8 vCPUs (AMD EPYC).", "rev-vdW-DF2 single point of a molecule in VASP, after a rough start in RPBE, 2 runs (2 atoms): 33 to 34 s each on 8 vCPUs (AMD EPYC, Intel Xeon).", "RPBE single point of a molecule in VASP, after a rough start in RPBE, 2 runs (2 atoms): 17 to 20 s each on 8 vCPUs (AMD EPYC, Intel Xeon).", "HSE06-D3(BJ) single point of a molecule in VASP, after a rough start in RPBE, 2 runs (2 atoms): 20 to 30 s each on 8 vCPUs (AMD EPYC, Intel Xeon).", "rev-vdW-DF2 single point in VASP, after a rough start in RPBE, 2 runs (114 to 116 atoms): 153 to 165 s each on 16 vCPUs (AMD EPYC).", "RPBE single point in VASP, after a rough start in RPBE, 2 runs (114 to 116 atoms): 96 to 124 s each on 16 vCPUs (AMD EPYC).", "HSE06-D3(BJ) single point in VASP, after a rough start in RPBE, 2 runs (114 to 116 atoms): 280 to 314 s each on 32 vCPUs (AMD EPYC, Intel Xeon).", "r²SCAN+rVV10 force constants by finite differences in VASP, 2 runs (114 to 116 atoms): 2,624 to 3,709 s each on 32 vCPUs (AMD EPYC).", "r²SCAN+rVV10 force constants by finite differences in VASP, 2 runs (2 atoms): 263 to 310 s each on 8 vCPUs (AMD EPYC, Intel Xeon)."]}